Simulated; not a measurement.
{"formula": "Pb2(BO3)F", "space_group": "P6_3/m", "property": "large polarons", "method": {"name": "r²SCAN, by Fröhlich's model and Feynman's solution of it, from the band masses, the Born charges and the vibrations at Γ", "program": "dft", "known_error": "In our tests on six simple semiconductors and halides, the electrons' coupling lay within 20% of the value that follows from measurements in five (listed by Devreese, arXiv:cond-mat/0004497) and was half of it in CuCl (whose measured phonon we took from memory), and holes, edges of d or f bands and compounds of Pb, Bi or Po weren't tested."}, "notes": ["Spin–orbit coupling is left out. Where an edge is made of the levels of Pb, other than s levels, it can change that carrier's mass severalfold, and the other values change with the mass.", "Masses are in electron masses, at the polar phonons' energy from each band edge, and α is the Fröhlich coupling. The model leaves out short-range forces, which can trap a carrier whatever its α.", "The remaining notes are on the crystal's structure and ground state.", "The gap in r²SCAN is typically 20 to 30% too narrow, by our tests.", "With spin–orbit coupling a gap in r²SCAN is usually too narrow, so it needn't be nearer the real one than the gap without."], "caution": "The crystal's structure or ground state is in some doubt; see the notes after the results.", "structure": {"cell": {"a": 7.292, "c": 14.668}, "sites": [["Pb", "12i", 0.0118, 0.3252, 0.1065], ["B", "6h", 0.0071, 0.6414, 0.25], ["O", "6h", 0.0014, 0.4489, 0.25], ["O", "12i", 0.0072, 0.7318, 0.1674], ["F", "2b", 0, 0, 0], ["F", "4f", "1/3", "2/3", 0.0705]], "relaxed_in": "r²SCAN", "starting_structure": "a measured one from the Crystallography Open Database"}, "values": {"electron_frohlich_coupling": null, "electron_polaron_binding_meV": null, "electron_polaron_mass_m_e": null, "hole_frohlich_coupling": null, "hole_polaron_binding_meV": null, "hole_polaron_mass_m_e": null, "mean_longitudinal_polar_phonon_meV": 40}, "ground_state": {"method": "r²SCAN", "program": "dft", "energy_above_hull_meV_per_atom": 0, "magnetic_order": "none"}, "notes_on_the_results": {"notes": ["ε∞ is 3.95 and ε₀ is 18.5, and 1/ε∞ − 1/ε₀, as a mean over directions, is 0.200. The longitudinal polar modes that screen most lie between 22 and 154 meV. One mean stands for them only roughly.", "Electrons, at Γ: the conductivity mass is 0.52, and α uses ⟨√m⟩² = 0.60. Summed over the polar modes, α is 2.98, and with a mean phonon of 41 meV the length √(ħ/2mω) is 12.5 Å. The polaron is bound by 127 meV, and its mass is 1.1. With the band's anisotropy, the coupling is taken to add to the polaron's mass as α = 3.57 would in a round band. By direction and band, the masses run from about 0.25 to 1.1 or more, so one mass stands for them only roughly. None of these numbers for the electrons counts as a value, since in r²SCAN another valley at M, or a flat stretch of the band, lies within 0.05 eV of their edge, and the model leaves that out.", "Holes, at Γ: the conductivity mass is 1.9, and α uses ⟨√m⟩² = 3.1, over 3 bands. Summed over the polar modes, α is 6.84, and with a mean phonon of 41 meV the length √(ħ/2mω) is 5.4 Å. The polaron is bound by 324 meV, and its mass is 70. With the band's anisotropy, the coupling is taken to add to the polaron's mass as α = 8.21 would in a round band. The bands' mixing, which is left out, would make the polaron heavier. By direction and band, the masses run from about 0.35 to 69 or more, so one mass stands for them only roughly. The polaron's binding and mass are unsure, since so strongly coupled a carrier may well trap itself and hop, which a large polaron's model doesn't describe. None of these numbers for the holes counts as a value, since in r²SCAN another valley at M, or a flat stretch of the band, lies within 0.05 eV of their edge, and the model leaves that out.", "The remaining notes are on the crystal's structure and ground state.", "The ground state's band edges weren't searched for again with spin–orbit coupling, so its gap with that may be too wide."]}, "run_times": {"this_property": ["r²SCAN DFPT Γ-point phonons, permittivity and Born charges with their ground state (42 atoms, 32 k-points, further k-points of its own for the field's response): 4.5 min on 16 vCPUs (Intel Xeon).", "r²SCAN single point with band energies, 3 runs (42 atoms, 32 k-points): from 20 s (bands at 7 k-points) to 56 s (bands at 49 k-points) on 16 vCPUs (Intel Xeon), summing to 1.7 min.", "Together these used 98 vCPU-minutes."]}}